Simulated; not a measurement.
{"formula": "CrTiF6", "space_group": "I4/mmm", "property": "orbital make-up of the electronic states", "method": {"name": "r²SCAN+U (U = 1 eV on Cr and 1.4 eV on Ti), with Löwdin's projections of the states", "program": "our DFT code", "known_error": "In our tests on eleven compounds of Cr to Ni, VASP's U, which acts on other orbitals than our DFT code's, gave the d states 1 to 9 points more of the valence edge, in one made the lowest empty state another band's, and moved the d states' centre up by up to 0.4 eV and the anion's p down by up to 0.6 in the five where those were compared, while another choice of orbitals often changes a share by 10 to 60% of itself."}, "notes": ["Our DFT code projects the states on free atoms' orbitals, made orthogonal by Löwdin's method, and our own script averages over energy, so counts and shares are approximate.", "A shell's centre is the mean energy of the middle 80% of its filled states, over all its element's atoms, and its marks are the means around their 10% and 90% points. Its count includes its share of the bonds, so a formally empty shell has one too.", "What a shell has below the lowest energy that is counted, as in the 2s bands of N, O and F, is left out, so its count can be short.", "Energies are from the valence-band top, and states are counted down to −12 eV. A shell may have gaps between its marks, so its centre is a mean and needn't be a level. Weight in a distant band can pull a mark far out, and the centre too.", "The U lowers the filled states of the shell that it acts on and raises the empty ones, so these figures depend on its size.", "The shares of the highest filled and the lowest empty state are means over any states that are degenerate with them. Those within 0.3 eV can differ, since a flatter band nearby can outweigh that state.", "The rest of the states lies in shells that aren't named, such as most elements' outer s, or in no orbital, as between the atoms. Most metals' empty p shells aren't projected on, so their neighbours' counts and shares take in part of that weight.", "The remaining notes are on the crystal's structure and ground state.", "In our tests on five chlorides and bromides, the gap in r²SCAN with a U was up to 1.5 eV too narrow. We have tested no fluoride, whose gap may be several eV too narrow.", "r²SCAN+U can choose the wrong magnetic order, or give one to a crystal that really has none."], "caution": "The crystal's structure or ground state is in some doubt; see the notes after the results.", "values": {"filled_shells": {"Cr 3d": {"electrons_per_atom": 4.2, "centre_eV": -1.98, "lower_mark_eV": -7.0, "upper_mark_eV": -0.2}, "Ti 3d": {"electrons_per_atom": 1.7, "centre_eV": -7.51, "lower_mark_eV": -8.7, "upper_mark_eV": -4.8}, "F 2p": {"electrons_per_atom": 5.6, "centre_eV": -6.47, "lower_mark_eV": -8.1, "upper_mark_eV": -5.2}}, "shares_within_0.3_eV_of_the_valence_band_top_percent": {"Cr 3d": 81, "F 2p": 10, "Ti 3d": 3, "the rest": 7}, "shares_within_0.3_eV_of_the_conduction_band_bottom_percent": {"Ti 3d": 81, "F 2p": 14, "Cr 3d": 1, "the rest": 3}, "shares_of_the_highest_filled_state_percent": {"Cr 3d": 81, "F 2p": 13, "the rest": 6}, "shares_of_the_lowest_empty_state_percent": {"Ti 3d": 83, "F 2p": 13, "Cr 3d": 1, "the rest": 3}}, "structure": {"cell": {"a": 5.491, "c": 8.235}, "sites": [["Cr", "2a", 0, 0, 0], ["Ti", "2b", 0, 0, 0.5], ["F", "4e", 0, 0, 0.2755], ["F", "8h", 0.2563, 0.2563, 0]], "relaxed_in": "r²SCAN+U (U = 1 eV on Cr and 1.4 eV on Ti)", "starting_structure": "a calculated one, made by putting other elements into a structure from the Materials Project or the Crystallography Open Database and relaxing it with the learned potential PET-OMat"}, "ground_state": {"method": "r²SCAN+U", "program": "our DFT code", "energy_above_hull_meV_per_atom": 78, "magnetic_order": "antiferromagnetic"}, "notes_on_the_results": {"notes": ["The remaining notes are on the crystal's structure and ground state.", "The crystal lies 78 meV per atom above another structure of this formula, one from our own calculations in space group P-1.", "The electrons with a U may settle in several states, and this is the lowest that a search found in this cell."]}, "run_times": {"this_property": ["Our DFT code, r²SCAN+U single point with density of states (16 atoms, 100 k-points, 700-point k-mesh for the density of states, spin-polarised): 26 s on 16 vCPUs (AMD EPYC)."]}}